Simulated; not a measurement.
{"formula": "CsSc3(SeO3)2F6", "space_group": "P-3m1", "property": "orbital make-up of the electronic states", "method": {"name": "r²SCAN, with Löwdin's projections of the states", "program": "our DFT code", "known_error": "In our tests on 61 crystals, our DFT code and VASP agreed within 0.05 eV on a centre and 1 point on a share nine times in ten, but another choice of orbitals often changes a share by 10 to 60% of itself, and typically moves a centre by 0.1 eV, or by 0.3 for an early metal's d and 0.7 for a metal's p."}, "notes": ["Our DFT code projects the states on free atoms' orbitals, made orthogonal by Löwdin's method, and our own script averages over energy, so counts and shares are approximate.", "A shell's centre is the mean energy of the middle 80% of its filled states, over all its element's atoms, and its marks are the means around their 10% and 90% points. Its count includes its share of the bonds, so a formally empty shell has one too.", "What a shell has below the lowest energy that is counted, as in the 2s bands of N, O and F, is left out, so its count can be short.", "Energies are from the valence-band top, and states are counted down to −12 eV, or −17 for Cs 5p. A shell may have gaps between its marks, so its centre is a mean and needn't be a level. Weight in a distant band can pull a mark far out, and the centre too.", "The shares of the highest filled and the lowest empty state are means over any states that are degenerate with them. Those within 0.3 eV can differ, since a flatter band nearby can outweigh that state.", "The rest of the states lies in shells that aren't named, such as most elements' outer s, or in no orbital, as between the atoms. Most metals' empty p shells aren't projected on, so their neighbours' counts and shares take in part of that weight.", "The empty d shell of Cs isn't projected on, so the other atoms' shares take in part of that weight.", "The d shell of Sc is wide enough to take in part of the neighbours' states, so its weight in the filled states can be too high.", "These states are calculated without spin–orbit coupling, which would split Cs 5p and Se 4p.", "The remaining notes are on the crystal's structure and ground state.", "The gap in r²SCAN is typically 20 to 30% too narrow, by our tests."], "structure": {"cell": {"a": 5.673, "c": 10.741}, "sites": [["Cs", "1a", 0, 0, 0], ["Sc", "1b", 0, 0, 0.5], ["Sc", "2d", "1/3", "2/3", 0.2722], ["Se", "2d", "1/3", "2/3", 0.7547], ["O", "6i", 0.4875, 0.5125, 0.8271], ["F", "6i", 0.1669, 0.8331, 0.3907]], "relaxed_in": "r²SCAN", "starting_structure": "a calculated one from the Open Quantum Materials Database"}, "values": {"filled_shells": {"Cs 5p": {"electrons_per_atom": 6.0, "centre_eV": -5.53, "lower_mark_eV": -5.6, "upper_mark_eV": -4.8}, "Sc 3d": {"electrons_per_atom": 1.1, "centre_eV": -3.73, "lower_mark_eV": -5.1, "upper_mark_eV": -1.2}, "Se 4p": {"electrons_per_atom": 2.1, "centre_eV": -4.37, "lower_mark_eV": -5.4, "upper_mark_eV": -0.6}, "O 2p": {"electrons_per_atom": 4.9, "centre_eV": -2.16, "lower_mark_eV": -5.4, "upper_mark_eV": -0.3}, "F 2p": {"electrons_per_atom": 5.6, "centre_eV": -3.53, "lower_mark_eV": -4.8, "upper_mark_eV": -2.5}}, "shares_within_0.3_eV_of_the_valence_band_top_percent": {"O 2p": 73, "Se 4p": 12, "Sc 3d": 1, "F 2p": 1, "the rest": 13}, "shares_within_0.3_eV_of_the_conduction_band_bottom_percent": {"Sc 3d": 84, "Se 4p": 8, "O 2p": 3, "F 2p": 1, "the rest": 4}, "shares_of_the_highest_filled_state_percent": {"O 2p": 70, "Se 4p": 15, "F 2p": 1, "the rest": 14}, "shares_of_the_lowest_empty_state_percent": {"Sc 3d": 75, "Se 4p": 13, "O 2p": 3, "the rest": 9}}, "ground_state": {"method": "r²SCAN", "program": "our DFT code", "energy_above_hull_meV_per_atom": 0, "magnetic_order": "none"}, "notes_on_the_results": {"notes": ["The highest energy at which Cs 5p holds most of the states is −5.45 eV, and the next band begins 0.25 eV above that."]}, "run_times": {"this_property": ["Our DFT code, r²SCAN single point with density of states (18 atoms, 75 k-points, 726-point k-mesh for the density of states): 32 s on 16 vCPUs (Intel Xeon)."]}}